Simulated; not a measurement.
{"formula": "YB6", "space_group": "Pm-3m", "property": "the elastic constants, and the bulk, shear and Young's moduli, in HSE06", "method": {"name": "small strains in HSE06, starting from the crystal as relaxed in HSE06", "program": "dft", "run_in": "HSE06", "as_run": ["The DFT code strained the relaxed crystal in HSE06. Its stresses are corrected for a coarse k-mesh by runs of r²SCAN. r²SCAN has next to no gap there, so that correction is rough."], "in_general": "The crystal is relaxed in HSE06, with D3 dispersion if its ground state is in HSE06+D3 or has layers, chains or molecules, and strained slightly along each independent direction, in its magnetic order. Each cell's atoms are relaxed on a coarse k-mesh, and r²SCAN's change of stress on a fine one corrects for that, except in magnetic, correlated or nearly gapless insulators. The moduli are Hill's means at 0 K. The DFT code relaxes the crystal and each strained cell's atoms, and gives the stresses. Our own scripts combine them and fit the constants."}, "caution": "Some of these results are doubtful; see the notes after them.", "structure": {"cell": {"a": 4.082}, "sites": [["Y", "1a", 0, 0, 0], ["B", "6f", 0.1995, 0.5, 0.5]], "relaxed_in": "HSE06", "starting_structure": "a calculated one from the Materials Project"}, "values": {"bulk_modulus_in_HSE06_in_GPa": 181, "shear_modulus_in_HSE06_in_GPa": 83, "Young's_modulus_in_HSE06_in_GPa": 215}, "notes_on_the_results": {"notes": ["The DFT code strained the relaxed crystal in HSE06. Its stresses are corrected for a coarse k-mesh by runs of r²SCAN. r²SCAN has next to no gap there, so that correction is rough.", "Elastic constants in GPa (atoms relaxed under strains of about 2%): C₁₁ = 485, C₁₂ = 28.7, C₄₄ = 35.0.", "A polycrystal, by Hill's mean: bulk modulus 181 GPa, shear modulus 82.5 GPa, Young's modulus 215 GPa, Poisson's ratio 0.30. The crystal is so anisotropic that the mean is only a rough guide, since Reuss's and Voigt's bounds put the shear modulus between 52.9 and 112 GPa.", "With 500 k-points on the coarse mesh in place of 256, the bulk and shear moduli are 181 and 83.1 GPa, and single strains' stiffnesses move by up to 2%.", "Held at the hybrid's lattice and not its own, and with its atoms relaxed, r²SCAN gives a bulk modulus of 183 GPa and a shear modulus of 87.2 GPa."], "on_the_method": {"caveats": ["With 500 k-points on the coarse mesh in place of 256, the bulk and shear moduli are 181 and 83.1 GPa, and single strains' stiffnesses move by up to 2%."]}}, "run_times": {"this_calculation": ["r²SCAN relaxation in a fixed cell for the elastic constants, 3 runs (7 atoms, 17×17×17 k-mesh): from 4 s (3 steps) to 48 s (5 steps) on 16 vCPUs, summing to 70 s.", "HSE06 relaxation in a fixed cell for the elastic constants, 2 runs (7 atoms, 256 k-points, 3 steps): 64 to 66 s each on 16 vCPUs.", "r²SCAN single point for the elastic constants, 4 runs (7 atoms): from 3 s (500 k-points) to 5 s (256 k-points) on 4 vCPUs, summing to 15 s.", "r²SCAN single point for the elastic constants, 2 runs (7 atoms, 17×17×17 k-mesh): 5 to 7 s each on 16 vCPUs (AMD EPYC).", "HSE06 single point for the elastic constants, 2 runs (7 atoms, 500 k-points): 30 to 32 s each on 16 vCPUs (AMD EPYC).", "Together these used 74 vCPU-minutes."]}}